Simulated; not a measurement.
{"formula": "C15H9NO4S", "space_group": "P-1", "property": "refractive index and optical absorption", "method": {"name": "r²SCAN+rVV10 by independent particles, moved to HSE06's gap, without excitons, local fields, phonons or spin–orbit coupling", "program": "dft", "known_error": "In our tests on three crystals of molecules or rare-gas atoms the refractive index was 6 to 9% too high, partly because their relaxed cells are denser than the measured ones."}, "notes": ["Local fields, which are strong in a molecule or a molecular ion, would lower the index most along its bonds, and can halve the birefringence, though they hardly changed a carbonate's.", "The onsets rest on HSE06's gap, which is too narrow in such crystals, and leave out excitons, which lower a real edge and so take back much of that error, or reverse it. In our two tests, that gap lay 0.3 and 0.4 eV above the measured edge of absorption.", "Coordinates of k are in the reciprocal axes of the conventional cell.", "The remaining notes are on the crystal's structure and ground state.", "In a crystal of molecules, the gap in r²SCAN+rVV10 was typically 35 to 45% narrower than by G₀W₀ in our tests."], "values": {"refractive_index_at_long_wavelengths": 1.88, "electronic_permittivity": 3.52, "refractive_index_at_589_nm": 1.95, "refractive_index_at_589_nm_by_polarisation": {"at 53° from c": 1.71, "at 35° from a": 2.0, "at 40° from c": 2.13}, "birefringence_at_long_wavelengths": 0.364, "birefringence_at_589_nm": 0.426, "abbe_number": 14, "onset_of_direct_absorption_at_1_per_μm_eV": 3.31, "onset_above_band_gap_eV": 0.15, "onset_of_direct_absorption_at_10_per_μm_eV": 3.44, "direct_absorption_at_589_nm_per_μm": 0, "efficiency_of_an_ideal_solar_cell_0.5_μm_thick_by_direct_absorption_percent": 2.1}, "structure": {"cell": {"a": 6.024, "b": 7.822, "c": 14.332, "alpha": 100.27, "beta": 93.2, "gamma": 111.66}, "sites": [["C", "2i", -0.0038, 0.0509, 0.2069], ["C", "2i", 0.0508, 0.2576, 0.6212], ["C", "2i", 0.0403, 0.8929, 0.2344], ["C", "2i", 0.0568, 0.2802, 0.1065], ["C", "2i", 0.1042, 0.6541, 0.85], ["C", "2i", 0.1089, 0.1337, 0.1337], ["C", "2i", 0.1308, 0.2199, 0.7062], ["C", "2i", 0.1638, 0.8786, 0.749], ["C", "2i", 0.214, 0.7347, 0.777], ["C", "2i", 0.1961, 0.8539, 0.4286], ["C", "2i", 0.2119, 0.3888, 0.5776], ["C", "2i", 0.353, 0.1888, 0.0128], ["C", "2i", 0.3747, 0.3058, 0.7428], ["C", "2i", 0.4532, 0.4768, 0.6159], ["C", "2i", 0.4646, 0.5682, 0.3031], ["H", "2i", 0.1407, 0.5404, 0.8717], ["H", "2i", 0.1465, 0.4188, 0.5131], ["H", "2i", 0.2523, 0.9399, 0.6924], ["H", "2i", 0.2749, 0.5055, 0.2751], ["H", "2i", 0.3405, 0.6855, 0.7423], ["H", "2i", 0.3287, 0.9836, 0.0903], ["H", "2i", 0.4401, 0.2737, 0.8069], ["H", "2i", 0.4229, 0.4198, 0.4174], ["H", "2i", 0.4321, 0.8667, 0.5286], ["O", "2i", 0.1974, 0.8418, 0.2048], ["O", "2i", 0.2663, 0.7789, 0.4935], ["O", "2i", 0.3193, 0.0087, 0.4126], ["O", "2i", 0.495, 0.1714, 0.9586], ["N", "2i", 0.2692, 0.0868, 0.0809], ["S", "2i", 0.2211, 0.3605, 0.0164]], "relaxed_in": "r²SCAN+rVV10", "starting_structure": "a measured one from the Crystallography Open Database"}, "ground_state": {"method": "r²SCAN+rVV10", "program": "dft", "energy_above_hull_meV_per_atom": 210, "magnetic_order": "none"}, "notes_on_the_results": {"notes": ["Every transition is moved up by 0.72 eV, which makes the least direct gap 3.29 eV, as in HSE06. The band gap in HSE06 is 3.16 eV, and without phonons nothing is absorbed between the two.", "The transition across r²SCAN+rVV10's least direct gap, at the zone-boundary point k = (0.5, 0, 0), is forbidden or nearly so: its Kane energy 2|p|²/m is under 0.01 eV. The first transition at that point whose mean Kane energy is 1 eV or more lies 0.85 eV higher.", "Some polarisation reaches 1 per μm at 3.29 eV, and at 3.95 eV all of them do, a spread of 0.66 eV. The first polarisation lies at 34° from a and the last at 51° from a, 71° apart.", "Up to 10 eV, the mean ε₂, smoothed by 0.1 eV, has 7 peaks, of which the lowest in energy and the most prominent are 0.95 at 3.6 eV, 2.6 at 4.2 eV, 3.9 at 4.7 eV and 5.3 at 6.1 eV.", "Sunlight (AM1.5G) offers 1.2 mA/cm² above the band gap of 3.16 eV, of which a film 500 nm thick on a mirror, with no reflection at its front, absorbs 0.8 by direct transitions. With only the radiative loss of a perfect absorber with that gap, a film's efficiency would be 2.1%.", "The remaining notes are on the crystal's structure and ground state.", "Its volume ends 5% smaller than in the measured structure from which it began. The calculation leaves out thermal and zero-point expansion."]}, "run_times": {"this_property": ["HSE06 single point with band energies (60 atoms, 18 k-points, bands at 6 k-points): 80 s on 32 vCPUs (Intel Xeon).", "r²SCAN+rVV10 single point with independent-particle optics (60 atoms, 30 k-points, 251 bands, k·p interpolation between the k-points): 40 s on 16 vCPUs (AMD EPYC).", "r²SCAN+rVV10 single point with independent-particle optics (60 atoms, 30 k-points, 1 k-point for the optics, 85 empty bands): 30 s on 16 vCPUs (AMD EPYC).", "Together these used 61 vCPU-minutes."]}}